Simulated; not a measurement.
{"title": "Co-reactant's ligand exchange, on α-cristobalite SiO₂(101) with 4.9 single silanols per nm²: first BEt₃ binds at O–H and loses Et as C₂H₆; and in this step H₂O replaces the grafted group's Et with OH, releasing C₂H₆", "sort": "co-reactant's ligand exchange", "process": "Steps of this sort occur in a co-reactant's half-cycle of atomic layer deposition. These molecules and this surface are one of many combinations that were calculated for comparison, and need not be a working process.", "equation": "O–BEt₂* + H₂O → O–BEt(OH)* + C₂H₆", "notation": "A star marks what is bound to the surface. The atoms before a grafted atom count the surface's hydrogens that its ligands have taken, and it may be bonded to more. Et is ethyl.", "surface": "α-cristobalite SiO₂(101) with 4.9 single silanols per nm², carrying the product of O–H* + BEt₃ → O–BEt₂* + C₂H₆. Its B atom is bonded to one O of the face's own", "molecules": ["BEt₃, triethylborane", "H₂O, water", "C₂H₆, ethane"], "series": [{"series": "on α-cristobalite SiO₂(101) with 4.9 single silanols per nm²: first MEt₃ binds at O–H and loses Et as C₂H₆; and in this step H₂O replaces the grafted group's Et with OH, releasing C₂H₆", "what_changes": "the central atom M", "here": "B"}, {"series": "on α-cristobalite SiO₂(101) with 4.9 single silanols per nm²: first BL₃ binds at O–H and loses L as HL; and in this step H₂O replaces the grafted group's L with OH, releasing HL", "what_changes": "the ligand L", "here": "Et"}, {"series": "on α-cristobalite SiO₂(101) with 4.9 single silanols per nm²: first BEt₃ binds at O–H and loses Et as C₂H₆; and in this step HY replaces the grafted group's Et with Y, releasing C₂H₆", "what_changes": "the molecule HY", "here": "H₂O"}, {"series": "on α-cristobalite SiO₂(101) with 4.9 single silanols per nm²: first BEt₃ binds at O–H and loses Et as C₂H₆; and in this step H₂O replaces the grafted group's Et with OH, releasing C₂H₆, with or without a helper, whose own adsorption counts in energies from the gas", "what_changes": "the helping molecule", "here": "none"}], "method": {"slab": "The slab was cut from the bulk crystal, with two sheets of tetrahedra. Its lowest layers are held at the bulk's places, and their cut bonds are capped with H. Its top was annealed with the learned potential PET-MAD-S 1.6, and r²SCAN+rVV10 then chose among several forms. The cell has r²SCAN+rVV10's own lattice constants. For this record DFT relaxed all but the 40 held atoms of the slab's 126 (BSi₃₂C₄H₂₅O₆₄), in a periodic cell of 12.86 by 12.86 Å at 99° (1.63 nm²) that is 25 Å high. Any DFT that went into making the slab beforehand, as for its lattice constants, was done in our DFT code, another plane-wave PAW code.", "dft": "Plane-wave PAW DFT in VASP 6.6.1, with a cutoff of 500 eV, the Γ point alone, Gaussian smearing of 0.01 eV and a dipole correction. Each gas is one molecule in a box, at the same cutoff. The PAW datasets are VASP's B_GW, C_GW_new, H_GW, O_GW_new and Si, whose projectors are applied in real space on slabs. Structures were converged on r²SCAN+rVV10's own forces, to 0.03 eV/Å unless a doubt says otherwise, by our optimiser, in which a learned potential only chooses the next point. Each energy is then a single point from a fresh start, with its total moment held at a whole number. Where a closed shell on a slab had orbitals that polarise easily, or a narrow gap, a start with opposed moments was tried too, and a triplet if that won, if the gap was narrow or, in r²SCAN+rVV10, if one atom had filled and empty levels close together. A molecule with a small gap was tried at other total moments. Other methods began from r²SCAN+rVV10's moments, and on a slab kept an open shell's total. The lowest state is given, and that search can miss a lower one. The values in HSE06-D3(BJ), rev-vdW-DF2 and RPBE are such single points on r²SCAN+rVV10's structures, and not those methods' own minima or saddles. RPBE has no dispersion term, so can put a state that dispersion binds, as it does a large adsorbed molecule, far too high. Short launches in RPBE start each run, seed its spins, and print the charges of r²SCAN+rVV10's orbitals, which they then hold still. Their energies and forces, of which VASP can warn, aren't used.", "search": "Paths were searched with the potential PET-MAD (PET-MAD-S 1.6, learned from r²SCAN without spin), with D3(BJ) added. From 6 choices of reacting atoms it relaxed 198 poses with the bonds half made, tried to climb from 32 of them to saddles, and drove the bonds from 20 other starts, and found 48 paths, repeats included. The choices were of these sorts: at the grafted B, with the molecule's hydrogen going straight to the Et; at the grafted B, with the molecule's proton passed on by an OH bonded to one Si. A second learned potential made 150 further searches for saddles and relaxed 200 poses of the adsorbed gas. The path that is given began as the second potential's proposal. 10 of the lowest paths were then tried in DFT. The record gives one that runs downhill from the gas if there is one, and otherwise the lowest, preferring those without side reactions. Each saddle has a negative curvature in DFT, and was followed down on both sides. A lower path, or another reaction altogether, may exist. Any barrier between the gas and the path's start wasn't searched for in DFT.", "clusters": "A value “on a cluster” is the slab's in HSE06-D3(BJ), plus the named method's less HSE06-D3(BJ)'s on C3H11BO2, which is cut from each structure around the reacting atoms, with H on its 2 cut bonds. A gas is its own cluster. Those runs are PySCF's, all-electron and scalar-relativistic (X2C), with density fitting and no counterpoise correction. The functionals are in x2c-TZVPPall with added diffuse functions, and the VV10 and rVV10 terms are evaluated on densities that were converged without them. CCSD(T) is on restricted Hartree–Fock orbitals in x2c-TZVPPall, with a frozen core, and without the empty natural orbitals that MP2 and HSE06 hardly fill. MP2 adds those orbitals and the step to x2c-QZVPPall with diffuse functions, without extrapolating. Whatever the cluster leaves out, such as most of a molecule's binding by dispersion, stays the hybrid's. As a test of the cut, the change from r²SCAN+rVV10 to HSE06-D3(BJ) in the barrier differs by 0.08 eV between cluster and slab, or 6% of that value. In six other cases, ωB97M-V's values on a cluster lay a mean 0.07 eV (6%) from its values on the whole slab in our DFT code, mostly binding more, and 0.19 eV (25%) for one adsorption.", "zero_point_terms": "They are harmonic, from the vibrations of 15 atoms at and around the reacting bonds, with all the others held. Each is for r²SCAN+rVV10's own states, and needn't suit a method whose value is between others. DFT's are from central differences of 0.03 Å, which soften the turning of an X–H, so that a free H₂'s or HF's reads up to about 200i cm⁻¹. "}, "known_errors": ["This sort of step missed our check against measurements. Against 4 measured apparent activation energies, of silanes with silica's OH and of water with Al–CH₃, with zero-point terms added, r²SCAN+rVV10 was off by 0.27 eV on average (31% of their mean size), and too low in 2. On the same structures the error was 0.26 eV (30%) in HSE06-D3(BJ), 0.28 eV (33%) in rev-vdW-DF2, 0.48 eV (56%) in RPBE. Of 5 differences over 0.3 eV between those cases, r²SCAN+rVV10 had the right sign in 3, and was off by 0.45 eV (55%) on average. One reference was measured in supercritical CO₂, and one is our slope through two measured rates. No barrier of a metal precursor, or on a nitride, was checked. As a rough test of energies, one molecule's ligand exchanges in r²SCAN+rVV10 released this share of a whole cycle's measured heat, which includes the film's condensation: 72% for Al₂O₃. These checks, and any counts of repeated searches, are from calculations in our DFT code, another code. On our DFT code's structures for 81 cases, VASP's barriers and energies differed from that code's by a mean 0.016 eV in r²SCAN+rVV10 (1.4% of their mean size), by 0.009 eV or less in HSE06-D3(BJ) and RPBE (under 1%), and by 0.031 eV in rev-vdW-DF2 (3%). In the 38 quickest of 64 cases that were repeated whole, r²SCAN+rVV10's values differed by a median 0.013 eV (1%). But three of those searches ended with another path or site, and had values up to fourfold, or 1.5 eV, apart.", "In 97 random steps of this kind, searched with one potential, a second search with twice the tries found a path more than 0.1 eV lower, or one with no barrier, in 16, where barriers averaged 0.9 eV. Three slower ones hadn't ended, and neither search can find a mechanism that wasn't among its routes.", "In our DFT code, a finer k-mesh moved barriers and reaction energies by under 0.01 eV on average (under 1%), and by 0.17 eV at most.", "Energies are electronic ones, extrapolated to no smearing, with no zero-point, thermal or entropy terms and no spin–orbit coupling. They hold for this slab and coverage, and the slab's size wasn't varied for this case."], "reacting_bonds": {"site_and_mechanism": "at the grafted B, with the molecule's hydrogen going straight to the Et", "bonds_to_form": ["H128–C121", "B112–O127"], "bonds_to_break": ["O127–H128", "B112–C121"]}, "outcome": "One saddle was found on the path.", "values": [{"quantity": "barrier", "definition": "The energy of the saddle less that of the adsorbed complex. The path itself starts 0.13 eV above the latter, and no barrier between those two was calculated.", "eV": {"r²SCAN+rVV10": 1.35, "CCSD(T) on a cluster": 1.5, "HSE06-D3(BJ)": 1.36, "rev-vdW-DF2": 1.28, "RPBE": 1.25, "ωB97M-V on a cluster": 1.46}, "agreement": "The slab's 3 methods with dispersion span 0.08 eV, or 6% of r²SCAN+rVV10's value.", "zero_point_term_to_add_eV": {"r²SCAN+rVV10": -0.07}}, {"quantity": "saddle's energy from the gas", "definition": "The energy of the saddle less that of the reactants apart. It's negative where the saddle lies below the gas's level.", "eV": {"r²SCAN+rVV10": 0.71, "CCSD(T) on a cluster": 0.93, "HSE06-D3(BJ)": 0.78, "rev-vdW-DF2": 0.7, "RPBE": 1.04, "ωB97M-V on a cluster": 0.88}, "agreement": "The slab's 3 methods with dispersion agree on the sign, and span 0.08 eV, or 11% of r²SCAN+rVV10's value. RPBE, without dispersion, has the same sign as r²SCAN+rVV10.", "zero_point_term_to_add_eV": {"r²SCAN+rVV10": 0.05}}, {"quantity": "reverse barrier", "definition": "The energy of the saddle less that of the path's end.", "eV": {"r²SCAN+rVV10": 2.34, "CCSD(T) on a cluster": 2.53, "HSE06-D3(BJ)": 2.35, "rev-vdW-DF2": 2.24, "RPBE": 2.49, "ωB97M-V on a cluster": 2.48}, "agreement": "The slab's 3 methods with dispersion span 0.11 eV, or 5% of r²SCAN+rVV10's value.", "zero_point_term_to_add_eV": {"r²SCAN+rVV10": -0.08}}, {"quantity": "adsorption energy", "definition": "The energy of the adsorbed complex less that of the reactants apart. It's negative where the gas binds, before it reacts. Only places near the reacting sites were searched.", "eV": {"r²SCAN+rVV10": -0.63, "CCSD(T) on a cluster": -0.57, "HSE06-D3(BJ)": -0.58, "rev-vdW-DF2": -0.57, "RPBE": -0.21, "ωB97M-V on a cluster": -0.58}, "agreement": "The slab's 3 methods with dispersion agree on the sign, and span 0.06 eV, or 10% of r²SCAN+rVV10's value. RPBE, without dispersion, has the same sign as r²SCAN+rVV10.", "zero_point_term_to_add_eV": {"r²SCAN+rVV10": 0.11}}, {"quantity": "reaction energy", "definition": "The energy of the products apart less that of the reactants apart. It's negative where the step releases energy. The surface after was relaxed from this path's end, and may not be in its lowest form.", "eV": {"r²SCAN+rVV10": -1.37, "CCSD(T) on a cluster": -1.36, "HSE06-D3(BJ)": -1.34, "rev-vdW-DF2": -1.31, "RPBE": -1.56, "ωB97M-V on a cluster": -1.36}, "agreement": "The slab's 3 methods with dispersion agree on the sign, and span 0.06 eV, or 4% of r²SCAN+rVV10's value. RPBE, without dispersion, has the same sign as r²SCAN+rVV10.", "zero_point_term_to_add_eV": {"r²SCAN+rVV10": 0.11}}, {"quantity": "reaction energy to the lowest product found", "definition": "The same equation's energy, to the lowest product of a separate search over sites and conformers, which a learned potential proposed and DFT relaxed. No path to that product was calculated. This case's series take this value. Its route or site, before it relaxed: at the grafted B, with the molecule's proton passed on by an OH bonded to one Si. In it O98 is bonded to H128 and Si74; B112 is bonded to O127, O105 and C114; O127 is bonded to H129 and B112; H128 is bonded to O98.", "eV": {"r²SCAN+rVV10": -1.56, "HSE06-D3(BJ)": -1.46, "rev-vdW-DF2": -1.48, "RPBE": -1.62}, "agreement": "The slab's 3 methods with dispersion agree on the sign, and span 0.10 eV, or 6% of r²SCAN+rVV10's value. RPBE, without dispersion, has the same sign as r²SCAN+rVV10."}, {"quantity": "reaction energy before anything leaves", "definition": "The energy of the path's end less that of the reactants apart.", "eV": {"r²SCAN+rVV10": -1.62, "CCSD(T) on a cluster": -1.6, "HSE06-D3(BJ)": -1.58, "rev-vdW-DF2": -1.54, "RPBE": -1.44, "ωB97M-V on a cluster": -1.6}, "agreement": "The slab's 3 methods with dispersion agree on the sign, and span 0.08 eV, or 5% of r²SCAN+rVV10's value. RPBE, without dispersion, has the same sign as r²SCAN+rVV10.", "zero_point_term_to_add_eV": {"r²SCAN+rVV10": 0.13}}, {"quantity": "desorption energy of what leaves", "definition": "The energy of the products apart less that of the path's end. It includes the surface's relaxation afterwards, and no barrier to it was searched for.", "eV": {"r²SCAN+rVV10": 0.25, "CCSD(T) on a cluster": 0.24, "HSE06-D3(BJ)": 0.24, "rev-vdW-DF2": 0.23, "RPBE": -0.12, "ωB97M-V on a cluster": 0.24}, "agreement": "The slab's 3 methods with dispersion agree on the sign, and span 0.02 eV, or 8% of r²SCAN+rVV10's value. RPBE, without dispersion, has the opposite sign to r²SCAN+rVV10.", "zero_point_term_to_add_eV": {"r²SCAN+rVV10": -0.02}}], "rate_constants": {"about": "log₁₀ of rates in s⁻¹ over one saddle at one site, by harmonic transition-state theory. Each takes its method's energies, and r²SCAN+rVV10's quantum vibrations of the atoms that the zero-point terms cover, with those under 50 cm⁻¹ raised to that. The spread is that of the methods with dispersion. It isn't the whole error, since tunnelling, other paths, anharmonic motion and the other atoms' entropy are left out. None is given where a barrier is too low for the theory, or from a molecule that the method binds by under 3kT. They haven't been checked against measurements, and aren't rates of growth or etching.", "tables": [{"of": "From the gas over the saddle. It's for a free site and an ideal gas at 1 Torr, and holds while adsorbed molecules mostly desorb again. None is given where they would mostly fill the site.", "rates": [{"celsius": 100, "log10_per_second": {"r²SCAN+rVV10": -8.6, "CCSD(T) on a cluster": -11.5, "HSE06-D3(BJ)": -9.4, "rev-vdW-DF2": -8.5, "RPBE": -13.0, "ωB97M-V on a cluster": -10.9}, "spread_in_decades": 3.0}, {"celsius": 200, "log10_per_second": {"r²SCAN+rVV10": -6.6, "CCSD(T) on a cluster": -8.9, "HSE06-D3(BJ)": -7.2, "rev-vdW-DF2": -6.5, "RPBE": -10.1, "ωB97M-V on a cluster": -8.4}, "spread_in_decades": 2.4}, {"celsius": 300, "log10_per_second": {"r²SCAN+rVV10": -5.3, "CCSD(T) on a cluster": -7.2, "HSE06-D3(BJ)": -5.8, "rev-vdW-DF2": -5.2, "RPBE": -8.2, "ωB97M-V on a cluster": -6.7}, "spread_in_decades": 2.0}, {"celsius": 400, "log10_per_second": {"r²SCAN+rVV10": -4.3, "CCSD(T) on a cluster": -5.9, "HSE06-D3(BJ)": -4.8, "rev-vdW-DF2": -4.3, "RPBE": -6.8, "ωB97M-V on a cluster": -5.6}, "spread_in_decades": 1.6}]}, {"of": "From the adsorbed complex over the saddle. The molecule can desorb instead, so this doesn't rank gases by how readily they react.", "rates": [{"celsius": 100, "log10_per_second": {"r²SCAN+rVV10": -5.3, "CCSD(T) on a cluster": -7.4, "HSE06-D3(BJ)": -5.5, "rev-vdW-DF2": -4.4, "RPBE": null, "ωB97M-V on a cluster": -6.9}, "spread_in_decades": 3.0}, {"celsius": 200, "log10_per_second": {"r²SCAN+rVV10": -1.7, "CCSD(T) on a cluster": -3.3, "HSE06-D3(BJ)": -1.9, "rev-vdW-DF2": -1.0, "RPBE": null, "ωB97M-V on a cluster": -3.0}, "spread_in_decades": 2.3}, {"celsius": 300, "log10_per_second": {"r²SCAN+rVV10": 0.6, "CCSD(T) on a cluster": -0.7, "HSE06-D3(BJ)": 0.5, "rev-vdW-DF2": 1.2, "RPBE": null, "ωB97M-V on a cluster": -0.4}, "spread_in_decades": 1.9}, {"celsius": 400, "log10_per_second": {"r²SCAN+rVV10": 2.2, "CCSD(T) on a cluster": 1.1, "HSE06-D3(BJ)": 2.1, "rev-vdW-DF2": 2.7, "RPBE": null, "ωB97M-V on a cluster": 1.4}, "spread_in_decades": 1.6}]}, {"of": "Backwards from the path's end over the saddle. The molecule can desorb instead, so this doesn't rank gases by how readily they react.", "rates": [{"celsius": 100, "log10_per_second": {"r²SCAN+rVV10": -19.7, "CCSD(T) on a cluster": -22.3, "HSE06-D3(BJ)": -19.9, "rev-vdW-DF2": -18.5, "RPBE": null, "ωB97M-V on a cluster": -21.6}, "spread_in_decades": 3.8}, {"celsius": 200, "log10_per_second": {"r²SCAN+rVV10": -13.4, "CCSD(T) on a cluster": -15.4, "HSE06-D3(BJ)": -13.5, "rev-vdW-DF2": -12.4, "RPBE": null, "ωB97M-V on a cluster": -14.9}, "spread_in_decades": 3.0}, {"celsius": 300, "log10_per_second": {"r²SCAN+rVV10": -9.3, "CCSD(T) on a cluster": -11.0, "HSE06-D3(BJ)": -9.4, "rev-vdW-DF2": -8.4, "RPBE": null, "ωB97M-V on a cluster": -10.5}, "spread_in_decades": 2.6}, {"celsius": 400, "log10_per_second": {"r²SCAN+rVV10": -6.3, "CCSD(T) on a cluster": -7.8, "HSE06-D3(BJ)": -6.5, "rev-vdW-DF2": -5.6, "RPBE": null, "ωB97M-V on a cluster": -7.4}, "spread_in_decades": 2.2}]}]}, "notes": ["HSE06-D3(BJ)'s exact exchange is on VASP's coarser grid (PRECFOCK = Fast). "], "states": {"about": "All of these are r²SCAN+rVV10's, unless a key names another method. An atom's number is its place in the cell, and a bonded neighbour is any atom within about 1.3 times the sum of the covalent radii, which at a saddle can be a mere contact. Energies count from the surface before the step, with any arriving gas far away. An imaginary wavenumber is from DFT's curvature along a direction that the optimiser's model gave, so its size is roughly a lower limit. Stiff vibrations are the harmonic ones above 1300 cm⁻¹, of the atoms around the reacting bonds alone. A slab's gap and edges are those of the whole thin slab at its k-points, surface states and underside included, so they aren't the material's own. Where a molecule has no bound empty level, its LUMO is a state of its box. The dipole is the whole cell's, and is positive where its positive end is on top. Bader's charges are from VASP's smooth valence density, in basins that critic2 found, and in tests lay up to 0.23 e from those of our DFT code (about 6% of Si's, and 10% of H's). ", "in_order": [{"state": "the surface before the step", "is": "a minimum", "lengths_Å": {"B112–C121": 1.57}, "bonded_neighbours_Å": {"B112": "O105 1.38, C121 1.57, C114 1.57", "C121": "H126 1.10, H125 1.10, C120 1.53, B112 1.57"}, "bader_charges_e": {"B112": 2.11, "C121": -0.64}, "gap_eV": {"r²SCAN+rVV10": 5.38, "HSE06-D3(BJ)": 6.27}, "band_edges_from_the_vacuum_eV": {"r²SCAN+rVV10": {"highest_filled": -6.78, "lowest_empty": -1.4}, "HSE06-D3(BJ)": {"highest_filled": -7.5, "lowest_empty": -1.23}}, "dipole_e_Å": 0.06}, {"state": "the arriving gas", "is": "a molecule of H₂O", "lengths_Å": {"O127–H128": 0.96}, "stiff_vibrations_per_cm": [1629, 3778, 3882], "bonded_neighbours_Å": {"O127": "H128 0.96, H129 0.96", "H128": "O127 0.96"}, "bader_charges_e": {"O127": -1.25, "H128": 0.62}, "homo_lumo_gap_eV": {"r²SCAN+rVV10": 7.19, "HSE06-D3(BJ)": 7.95}}, {"state": "the adsorbed complex", "is": "a minimum off the path, the lowest that was found with the gas whole, which may lie at another site", "energy_eV": -0.63, "lengths_Å": {"O127–H128": 0.98, "O127–H109": 1.62, "H128–O98": 1.79}, "bonded_neighbours_Å": {"O98": "H102 0.96, Si74 1.64", "H109": "O106 1.00", "O127": "H129 0.96, H128 0.98", "H128": "O127 0.98"}, "bader_charges_e": {"O98": -1.44, "H109": 0.69, "O127": -1.3, "H128": 0.67, "sum over the atoms from the gas": 0.02}, "gap_eV": {"r²SCAN+rVV10": 5.4, "HSE06-D3(BJ)": 6.31}, "dipole_e_Å": -0.03}, {"state": "the path's start", "is": "a minimum", "energy_eV": -0.51, "lengths_Å": {"H128–C121": 3.11, "B112–O127": 2.69, "O127–H128": 0.96, "B112–C121": 1.58}}, {"state": "the saddle", "is": "a saddle", "energy_eV": 0.71, "lengths_Å": {"H128–C121": 1.4, "B112–O127": 1.66, "O127–H128": 1.23, "B112–C121": 1.79}, "angles_deg": {"O127–H128–C121": 154, "B112–C121–H128": 52, "H128–O127–B112": 58, "C121–B112–O127": 96}, "imaginary_wavenumber_per_cm": 1261, "bonded_neighbours_Å": {"B112": "O105 1.41, O127 1.66, H128 1.44, C114 1.58, C121 1.79", "C121": "H125 1.10, H126 1.10, H128 1.40, C120 1.53, B112 1.79", "O127": "H129 0.98, H128 1.23, B112 1.66", "H128": "O127 1.23, C121 1.40, B112 1.44"}, "bader_charges_e": {"B112": 2.15, "C121": -0.52, "O127": -1.36, "H128": 0.44}, "gap_eV": {"r²SCAN+rVV10": 5.26, "HSE06-D3(BJ)": 6.07}, "dipole_e_Å": 0.24}, {"state": "the path's end", "is": "a minimum", "energy_eV": -1.62, "lengths_Å": {"H128–C121": 1.09, "B112–O127": 1.37, "O127–H128": 3.17, "B112–C121": 3.63}, "bonded_neighbours_Å": {"B112": "O127 1.37, O105 1.39, C114 1.56", "C121": "H125 1.09, H126 1.09, H128 1.09, C120 1.52", "O127": "H129 0.98, B112 1.37", "H128": "C121 1.09"}, "bader_charges_e": {"B112": 2.23, "C121": 0.09, "O127": -1.46, "H128": 0.0}, "gap_eV": {"r²SCAN+rVV10": 6.09, "HSE06-D3(BJ)": 7.04}, "dipole_e_Å": 0.02}, {"state": "the surface after the step", "is": "a minimum", "lengths_Å": {"B112–O127": 1.37}, "stiff_vibrations_per_cm": [1366, 1428, 2983, 3033, 3462], "bonded_neighbours_Å": {"B112": "O127 1.37, O105 1.39, C114 1.57", "O127": "H129 0.98, B112 1.37"}, "bader_charges_e": {"B112": 2.23, "O127": -1.48}, "gap_eV": {"r²SCAN+rVV10": 6.05, "HSE06-D3(BJ)": 6.96}, "band_edges_from_the_vacuum_eV": {"r²SCAN+rVV10": {"highest_filled": -7.51, "lowest_empty": -1.46}, "HSE06-D3(BJ)": {"highest_filled": -8.29, "lowest_empty": -1.33}}, "dipole_e_Å": 0.0}, {"state": "the leaving gas", "is": "a molecule of C₂H₆", "lengths_Å": {"H128–C121": 1.09}, "bonded_neighbours_Å": {"C121": "H126 1.09, H128 1.09, H125 1.09, C120 1.52", "H128": "C121 1.09"}, "bader_charges_e": {"C121": 0.1, "H128": -0.01}, "homo_lumo_gap_eV": {"r²SCAN+rVV10": 8.33, "HSE06-D3(BJ)": 8.75}}]}, "structures": {"about": "Positions in Å of the reacting groups and the atoms that hold them, with the vacuum along +z. The slab is periodic in its plane, so two bonded atoms may be printed a cell apart. The minima and saddles are r²SCAN+rVV10's.", "the path's start": "O105 4.87 11.64 14.23; B112 4.95 12.09 15.54; C114 5.60 13.48 15.88; C120 3.53 9.99 16.33; C121 4.60 11.03 16.66; H122 3.69 9.56 15.34; H123 3.54 9.15 17.04; H124 2.53 10.43 16.39; H125 5.56 10.51 16.83; H126 4.39 11.52 17.61; O127 2.47 13.13 15.43; H128 2.17 12.95 16.33; H129 2.12 12.39 14.89", "the saddle": "O105 4.80 11.82 14.30; B112 4.37 12.63 15.38; C114 5.05 14.02 15.71; C120 3.72 10.13 16.61; C121 4.27 11.54 16.81; H122 3.98 9.75 15.62; H123 4.11 9.43 17.35; H124 2.63 10.11 16.70; H125 5.37 11.52 16.82; H126 4.00 11.97 17.78; O127 2.74 12.91 15.28; H128 3.23 12.25 16.19; H129 2.31 12.22 14.72", "the path's end": "O105 4.79 11.81 14.30; B112 4.26 12.55 15.34; C114 5.18 13.13 16.47; C120 2.73 9.07 15.95; C121 3.83 9.33 16.96; H122 3.02 9.44 14.96; H123 2.53 8.00 15.84; H124 1.79 9.55 16.26; H125 4.77 8.88 16.64; H126 3.58 8.93 17.95; O127 2.91 12.82 15.35; H128 4.01 10.41 17.09; H129 2.43 12.31 14.66"}, "run_times": ["search for the lowest product with the learned potential PET-MAD and D3(BJ), 2 runs (129 to 134 atoms): 551 to 827 s each on 16 vCPUs (AMD EPYC).", "first guesses at the step's saddles with the learned potential PET-MAD and D3(BJ), 2 runs (129 to 134 atoms): 546 to 600 s each on 16 vCPUs (AMD EPYC).", "relaxations with a learned potential, and not DFT, 3 runs (121 to 129 atoms): 41 to 60 s each on one shared H100.", "checks of the proposed structures with the learned potential PET-MAD and D3(BJ), 3 runs (129 to 134 atoms): 58 to 227 s each on 8 vCPUs (AMD EPYC, Intel Xeon).", "search for the step's paths with the learned potential PET-MAD and D3(BJ) (129 atoms): 5,750 s on 16 vCPUs (AMD EPYC).", "searches for saddles and their ends with a learned potential, and not DFT, 3 runs (129 atoms): 16 to 300 s each on one shared H100.", "single points of a molecule or a capped cluster in HSE06-D3(BJ), ωB97M-V, r²SCAN+rVV10, in a triple-zeta basis, in PySCF, 7 runs (3 to 17 atoms): 15 to 90 s each on 8 vCPUs (AMD EPYC, Intel Xeon).", "CCSD(T) of a molecule or a capped cluster in a triple-zeta basis, with MP2 in a quadruple-zeta one, in PySCF, 7 runs (3 to 17 atoms): 9 to 155 s each on 8 vCPUs (AMD EPYC, Intel Xeon)."]}